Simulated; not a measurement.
{"property": "adsorption energy", "adsorbate": "acetone", "adsorbate_name": "acetone", "adsorbate_formula": "C3H6O", "surface": "α-cristobalite SiO₂(101) with 4.9 single silanols per nm²", "series": ["Adsorption of aldehydes and ketones on α-cristobalite SiO₂(101) with 4.9 single silanols per nm², changing the groups on the carbonyl", "Adsorption of acetone on hydroxylated crystalline oxides, changing the oxide", "Adsorption of acetone on hydroxylated SiO₂, changing its form and face", "Adsorption of acetone on the metals, nitrides and oxides that meet in selective deposition, changing the surface"], "definition": "The energy of the slab with one adsorbate, less those of the relaxed clean slab and the free adsorbate, so that a negative one means binding. It has no zero-point, thermal or spin–orbit term.", "method": "Plane-wave PAW DFT, with a dipole correction and Gaussian smearing of 0.01 eV, extrapolated to none. r²SCAN+rVV10 relaxed the slabs at a cutoff of 570 eV with the Γ point. rev-vdW-DF2, RPBE-D3, HSE06-D3 and ωB97M-V are self-consistent single points on those structures, at 510 eV (570 for ωB97M-V). D3 is the dftd3 library's, with zero damping for RPBE and Becke–Johnson damping for HSE06. The free adsorbate is in a box, at Γ, relaxed from a conformer that the learned potential OrbMol chose. The DFT code's cutoffs are the middle of a smooth edge, and its single points have its search for lower electronic states. The slab's runs have no spin, and that with the adsorbate was tested for a magnetic state.", "slab": "The slab was cut from the bulk crystal, with two sheets of tetrahedra. Its lowest layers are held at the bulk's places, and their cut bonds are capped with H. Its top was annealed with the learned potential PET-MAD-S 1.6, and r²SCAN+rVV10 then chose among several forms. Its cell has 64 O, 32 Si and 16 H, and one adsorbate on one side, which is 0.61 per nm².", "search": "The learned potential PET-MAD with D3 and another learned potential proposed poses from 240 starts and 48 further moves. DFT took a few steps in 10 trials, and went on to relax 6. The search was for the whole molecule, and didn't look for its reactions, whose products may lie much lower. Starts were put in contact, so a barrier may lie between the gas and a structure here.", "known_errors": "Against 14 measured energies of small molecules on hydroxylated silica, r²SCAN+rVV10 failed our check. It missed them by 0.51 eV on average (95% of their mean), mostly binding too strongly, and changes between like cases by 0.30 eV (326%). The other methods' errors in the energies were 83% in rev-vdW-DF2, 78% in RPBE-D3, 101% in HSE06-D3 and 93% in ωB97M-V. All but one of those cases set a powder against the best site of a small patch of glass, which has deep hollows and strained Si. They leave out additions across a Si–O bond, by a rule made after the first results. On quartz, the one crystal, r²SCAN+rVV10's error was 5%. In 76 adsorptions of molecules on silicon and, less often, its oxide and nitride, mostly weak ones, the mean differences from our values corrected to CCSD(T) were 8% (0.05 eV) for r²SCAN+rVV10, 10% for rev-vdW-DF2, 12% for ωB97M-V, 15% for RPBE-D3 and 17% for HSE06-D3. In 70 random cases, two searches that were at least as thorough as this one differed by over 0.05 eV in five (by up to 1.2 eV, or about 50%), and in a sixth only one of them found a minimum with the molecule whole. So a lower structure is missed in a few per cent or more. In 25 cases, 1.3 to 2 times the area moved the energy by 0.02 eV on average (1%), and 0.19 at most. In 27 cases on nine crystalline faces, a slab half as thick again moved it by 0.01 eV on average (1%) and 0.08 at most, but on rutile TiO₂(110) the thickness moved it by up to 0.3 eV (12%).", "adsorption_energy_eV": {"r²SCAN+rVV10": -0.85, "rev-vdW-DF2": -0.77, "RPBE-D3": -0.69, "HSE06-D3": -0.86, "ωB97M-V": -0.83}, "agreement": "The 5 functionals agree on the sign. They span 0.17 eV, or 20% of r²SCAN+rVV10's value.", "log10_of_the_desorption_rate_per_s": {"about": "Only an estimate, which takes the binding energy for the barrier. Its prefactor of 1e16 per second is assumed, and could be off by two or three powers of ten. Each 0.1 eV of error in the energy is about another, and r²SCAN+rVV10 mostly binds too strongly, so the true rate is probably higher, and may lie outside the range. A reaction may come first.", "150 °C": {"r²SCAN+rVV10": 6, "range_over_the_functionals": [6, 8]}, "300 °C": {"r²SCAN+rVV10": 9, "range_over_the_functionals": [8, 10]}}, "in_r²SCAN+rVV10": {"geometry": {"about": "A bond here is a distance within 0.4 Å of the sum of two covalent radii, or 0.3 Å with H.", "binding": "No atom of it is within bonding distance of the surface. It accepts 2 hydrogen bonds.", "hydrogen_bonds_ang": [{"surface O–H···O": 1.77}, {"surface O–H···O": 1.97}], "height_of_its_lowest_O_over_the_outermost_O_ang": 0.83, "its_most_changed_bonds_free_and_adsorbed_ang": {"C–O": [[1.21, 1.229]], "C–C": [[1.509, 1.494], [1.509, 1.495]]}, "largest_move_in_the_slab_but_for_H_ang": {"O": 0.34}, "shortest_distance_to_its_periodic_images_ang": 9.23}, "parts_of_the_energy_eV": {"straining_the_slab": 0.29, "straining_the_adsorbate": 0.03, "joining_the_two_in_those_shapes": -1.17}, "rVV10's_term_within_the_whole_eV": -0.22, "bader_charges_e": {"net_on_the_adsorbate's_atoms": 0.05, "at_its_closest_bonds_before_and_after": {"surface H (which had bonds to 1 O)": [0.62, 0.65], "adsorbate O (which had bonds to 1 C)": [-1.19, -1.22]}}, "dipole_of_the_free_adsorbate_debye": 3.07, "shift_of_the_vacuum_level_on_adsorption_eV": -0.53, "other_relaxed_structures": [{"binding": "It has become C3H7O2 (with OH from the slab, bonded to the surface's Si). Within the slab 1 Si–O bond opened.", "energy_from_the_same_zero_eV": -0.83}], "structure": {"about": "In Å, from the slab's nearest atom, with z along the outward normal.", "cell_ang": [[12.857, 0.0, 0.0], [-2.052, 12.692, 0.0], [0.0, 0.0, 29.0]], "adsorbate": ["C -1.71 -1.85 1.37", "C -2.25 -0.47 1.17", "C -3.68 -0.23 1.54", "O -1.55 0.44 0.73", "H -2.02 -2.24 2.33", "H -2.17 -2.50 0.61", "H -0.63 -1.88 1.26", "H -4.29 -1.11 1.33", "H -4.07 0.65 1.03", "H -3.72 -0.06 2.62"], "nearest_atoms_of_the_slab": ["H 0.00 0.00 0.00", "H -2.32 2.15 0.11", "O -4.87 -3.21 -0.14", "O -3.40 -1.48 -1.51", "O 0.80 -0.34 -0.46", "O -2.86 2.74 -0.44", "O -2.21 0.84 -2.16", "H -4.76 -4.17 -0.11", "Si -4.66 -2.50 -1.59", "O -0.90 -1.38 -2.29", "O -2.26 -4.78 -1.93", "Si -3.07 2.20 -1.96", "Si -2.36 -0.73 -2.50", "H 1.20 2.61 0.23", "O -4.60 1.82 -2.28", "O 0.53 3.22 -0.09", "Si 0.63 -0.95 -1.95", "O -5.99 -1.65 -1.92", "O 0.32 -4.61 -1.47"]}}, "orbital_levels_from_the_vacuum_eV": {"about": "A thin slab's edges differ from a thick crystal's, and may be those of either face. An empty level within 1.2 eV of the vacuum is left out.", "r²SCAN+rVV10": {"clean_slab_over_the_whole_zone": {"highest_filled": -8.31, "lowest_empty": -1.59}, "free_adsorbate": {"highest_filled": -5.9, "lowest_empty": -1.28}, "with_the_adsorbate_on_the_mesh": {"highest_filled": -7.02, "lowest_empty": -2.08, "shares_of_those_on_the_adsorbate": [0.87, 0.96]}}, "HSE06": {"clean_slab_over_the_whole_zone": {"highest_filled": -9.17, "lowest_empty": -1.4}, "free_adsorbate": {"highest_filled": -6.85}, "with_the_adsorbate_on_the_mesh": {"highest_filled": -7.89, "lowest_empty": -1.58, "shares_of_those_on_the_adsorbate": [0.88, 0.96]}}}, "runs_below": "They are those on the slab with its adsorbate, and any that ran out of memory. The references' had like inputs, and are left out with their warnings. The first steps were stopped after six on purpose, which the DFT code can call a failure.", "run_times": ["relaxations with a learned potential, and not DFT (122 atoms): 51 s on one shared H100.", "search for poses with the learned potential PET-MAD-S 1.6.0 and D3 (122 atoms): 1,556 s on 16 vCPUs (AMD EPYC).", "r²SCAN+rVV10 first steps from several poses in the DFT code, 3 runs (122 atoms): 202 to 350 s each on 8 vCPUs (AMD EPYC).", "r²SCAN+rVV10 relaxation, 6 runs (122 atoms): 121 to 352 s each on 8 vCPUs (AMD EPYC).", "r²SCAN+rVV10 single point, 3 runs (122 atoms): 116 to 220 s each on 8 vCPUs (AMD EPYC).", "rev-vdW-DF2 and RPBE single points (122 atoms): 52 s on 8 vCPUs (AMD EPYC).", "HSE06 single point (122 atoms): 16 s on one H200.", "ωB97M-V single point (122 atoms): 26 s on one H200."]}